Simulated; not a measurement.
{"formula": "In2USnBr8", "space_group": "P-1", "property": "refractive index and optical absorption", "method": {"name": "r²SCAN+U by independent particles, moved to HSE06's gap, without excitons, local fields, phonons or spin–orbit coupling", "program": "dft", "known_error": "We have no test on magnets, and in our tests on 54 other crystals with direct gaps over 1.2 eV, it missed the refractive index measured below the gap by 3% on average."}, "notes": ["In a magnet one shift for all transitions is crude, and those within an ion's own shell, which colour many such crystals, are missing. With uranium, spin–orbit coupling could lower the edge by anything from almost nothing to about 1.2 eV, and no value from this spectrum is corrected for that. If p, d or f levels of uranium form a band edge, spin–orbit coupling mixes them, which can brighten a weak or forbidden transition, though not one that parity forbids, and can shrink the spread between polarisations. r²SCAN+U misplaces the f levels of uranium, so the transitions from or to them are unreliable.", "Spin–orbit coupling, which is left out, splits a partly filled f shell, and may change the gap and this spectrum markedly.", "The onsets share the error of HSE06's gap. We have no test on such magnets, and in our tests on four magnetic dioxides of actinides HSE06 missed the measured gap by 0.3 eV on average.", "Coordinates of k are in the reciprocal axes of the conventional cell.", "The remaining notes are on the crystal's structure and ground state.", "The ground state's moments on uranium are the spins alone, without the orbital moments that spin–orbit coupling brings. The real moments on uranium, and their order, may be quite different, or they may vanish.", "An order of f orbitals can distort a crystal far more here than it really does.", "In our tests on UO₂, CeO₂ and CeF₃, the gap in r²SCAN+U was about 1 to 3 eV too narrow (against the measured gaps in Chen and Kaltsoyannis, J. Phys. Chem. C 126, 11426, 2022; Lukens et al., Chemical Science, 2023; and Itoh et al., Journal of Luminescence, 2009).", "r²SCAN+U can choose the wrong magnetic order, or give one to a crystal that really has none."], "caution": "Some of these results are doubtful; see the notes after them.", "structure": {"cell": {"a": 7.238, "b": 8.035, "c": 8.794, "alpha": 75.48, "beta": 73.11, "gamma": 74.02}, "sites": [["In", "2i", 0.4347, 0.3755, 0.7688], ["U", "1a", 0, 0, 0], ["Sn", "1b", 0, 0, 0.5], ["Br", "2i", 0.1785, 0.6498, 0.0525], ["Br", "2i", 0.2198, 0.6335, 0.5255], ["Br", "2i", 0.2495, 0.071, 0.1594], ["Br", "2i", 0.2562, 0.0623, 0.6872]], "relaxed_in": "r²SCAN+U (U = 1 eV on uranium)", "starting_structure": "a calculated one from the Alexandria database"}, "values": {"refractive_index_at_long_wavelengths": 2.05, "electronic_permittivity": 4.21, "refractive_index_at_589_nm": 2.24, "refractive_index_at_589_nm_by_polarisation": {"at 34° from a": 2.06, "along c": 2.23, "at 43° from b": 2.4}, "birefringence_at_long_wavelengths": 0.153, "birefringence_at_589_nm": 0.34, "abbe_number": null, "onset_of_direct_absorption_at_1_per_μm_eV": 2.09, "onset_above_band_gap_eV": 0.1, "onset_of_direct_absorption_at_10_per_μm_eV": 3.82, "direct_absorption_at_589_nm_per_μm": 1.1, "efficiency_of_an_ideal_solar_cell_0.5_μm_thick_by_direct_absorption_percent": 17.7}, "ground_state": {"method": "r²SCAN+U", "program": "dft", "energy_above_hull_meV_per_atom": 65, "magnetic_order": "ferromagnetic", "kind_of_order_is_decided_in_this_method": false}, "notes_on_the_results": {"notes": ["Every transition is moved up by 0.88 eV, which makes the least direct gap 2.05 eV, as in HSE06. The band gap in HSE06 is 1.99 eV, and without a phonon or the flip of a spin nothing is absorbed between the two.", "The transition across r²SCAN+U's least direct gap, at a point near k = (−0.33, 0.06, 0.22), is weak: its Kane energy 2|p|²/m is 0.02 eV, as a mean over polarisations. The first transition at that point whose mean Kane energy is 1 eV or more lies 1.78 eV higher.", "Some polarisation reaches 1 per μm at 2.05 eV, and at 3.04 eV all of them do, a spread of 0.99 eV. The first polarisation lies at 25° from b and the last at 22° from c, 73° apart. In between, the strongest absorption falls back to 2.0 per μm, at 2.86 eV.", "Up to 9 eV, the mean ε₂, smoothed by 0.1 eV, has peaks of 0.52 at 2.4 eV, 4.8 at 4.8 eV and 6.7 at 6.5 eV.", "Light of 589 nm lies above the direct gap, so the index there is the real part of a complex one, which we haven't tested and which can change fast with the wavelength. The mean index rises by 0.0032 from 656 to 486 nm, for an Abbe number of 389.9, which doesn't count, since the crystal absorbs at or near those wavelengths.", "Sunlight (AM1.5G) offers 14.8 mA/cm² above the band gap of 1.99 eV, of which a film 500 nm thick on a mirror, with no reflection at its front, absorbs 11.4 by direct transitions. With only the radiative loss of a perfect absorber with that gap, a film's efficiency would be 17.7%.", "The remaining notes are on the crystal's structure and ground state.", "The crystal's relaxation moved far from the starting structure.", "The crystal's relaxation began in space group P2/m with 12 atoms in the primitive cell, and didn't keep that symmetry.", "The magnetic order is undecided, since the lowest states are too close to rank with confidence."]}, "run_times": {"this_property": ["HSE06 single point with band energies, 2 runs (12 atoms, 18 k-points, bands at 9 k-points, spin-polarised): 20 to 45 min each on 16 vCPUs.", "PBEsol+U single point, 2 runs (12 atoms, 8 k-points, spin-polarised): 24 s to 3.4 min each on 4 vCPUs (Intel Xeon).", "PBEsol+U search for the lowest filling of the orbitals (12 atoms, 8 k-points, spin-polarised, light settings): 5.2 min on 4 vCPUs (Intel Xeon).", "r²SCAN+U single point with independent-particle optics, 2 runs (12 atoms, 96 k-points, spin-polarised): 4.2 min (1 k-point for the optics, 34 empty bands) and 23 min (90 empty bands, k·p interpolation between the k-points) on 16 vCPUs (Intel Xeon).", "Together these used 25 vCPU-hours."]}}